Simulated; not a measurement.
{"formula": "K2MnSnF6", "space_group": "R-3", "property": "effective masses", "method": {"name": "r²SCAN+U without spin–orbit coupling or phonons, as the bare bands' conductivity masses, averaged over each edge's carriers at 300 K", "program": "The DFT code and BoltzTraP2 26.3.1", "known_error": "We have no test on magnets, whose masses depend strongly on the functional and the U."}, "notes": ["A carrier's mass is the harmonic mean over directions.", "The distance to the next band is the least at one k-point, among the states within 0.1 eV of the edge.", "The masses are averaged over magnetic domains.", "Spin–orbit coupling on its heavy atoms can change the masses markedly.", "The moments are held in their order, which a real crystal may have lost at 300 K. Another order, even of nearly the same energy, can halve or double a heavy mass.", "These masses can depend strongly on the U, and with the same U two codes differed by a quarter in one of our tests. Real carriers in such a crystal may hop as small polarons, which are left out.", "The remaining notes are on the crystal's structure and ground state.", "In our tests on five chlorides and bromides, the gap in r²SCAN with a U was up to 1.5 eV too narrow. We have tested no fluoride, whose gap may be several eV too narrow.", "r²SCAN+U can choose the wrong magnetic order, or give one to a crystal that really has none."], "values": {"electron_mass_mₑ": 1.3, "electron_masses_by_direction_mₑ": {"in the ab plane": 1.0, "along c": 2.6}, "electron_density_of_states_mass_mₑ": 1.3, "effective_density_of_conduction_states_at_300_K_per_cm3": 3.9e+19, "distance_to_the_next_conduction_band_of_its_spin_eV": 0.44, "hole_mass_mₑ": 2.5, "hole_masses_by_direction_mₑ": {"in the ab plane": 2.6, "along c": 2.3}, "hole_density_of_states_mass_mₑ": 4.8, "effective_density_of_valence_states_at_300_K_per_cm3": 2.7e+20, "distance_to_the_next_valence_band_of_its_spin_eV": 0.3}, "structure": {"cell": {"a": 6.274, "c": 14.706}, "sites": [["K", "6c", 0, 0, 0.2418], ["Mn", "3a", 0, 0, 0], ["Sn", "3b", 0, 0, 0.5], ["F", "18f", 0.0266, 0.4358, 0.7491]], "relaxed_in": "r²SCAN+U (U = 1.7 eV on Mn)", "starting_structure": "a calculated one from the Alexandria database"}, "ground_state": {"method": "r²SCAN+U", "program": "dft", "energy_above_hull_meV_per_atom": 95, "magnetic_order": "antiferromagnetic"}, "notes_on_the_results": {"notes": ["The magnetic cell is twice as large as the crystal's primitive cell. That folds the bands, so the next band can be the same one, brought from another wavevector."]}, "run_times": {"this_property": ["r²SCAN+U single point with band energies, 5 runs (20 atoms, 108 k-points, spin-polarised): from 18 s (bands at 86 k-points) to 42 s (bands at 262 k-points) on 16 vCPUs (AMD EPYC), summing to 2.6 min.", "BoltzTraP2, band interpolation and Boltzmann transport (20 atoms, 8 bands, 595 irreducible k-points): 8 s on 4 vCPUs (Intel Xeon).", "Together these used 42 vCPU-minutes."]}}